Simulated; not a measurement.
{"formula": "C2H14N6O6P2Zn", "space_group": "Fdd2", "property": "spin–orbit splittings at the band edges", "method": {"name": "r²SCAN with spin–orbit coupling", "program": "dft", "known_error": "In our tests on 11 semiconductors with no atom heavier than tellurium, r²SCAN's split-off energies were typically 5% under the measured ones (in Carrier and Wei, arXiv:cond-mat/0403409), while its gaps are usually too narrow, and its spin splittings have had only one test against measurement (Sakano et al., arXiv:1205.3005)."}, "notes": ["The bands, and so the gap, were made self-consistent with spin–orbit coupling, with no atom moved.", "The remaining notes are on the crystal's structure and ground state.", "The gap in r²SCAN+rVV10 is typically 20 to 30% too narrow, by our tests."], "values": {"r²SCAN_gap_without_the_coupling_eV": 5.65, "r²SCAN_gap_with_the_coupling_eV": 5.65, "valence_top_at": "Γ", "conduction_bottom_at": "Γ", "valence_spin_splitting_meV": 0, "valence_spin_splitting_coefficient_α_eV_Å": "under 0.05", "conduction_spin_splitting_meV": 0, "conduction_spin_splitting_coefficient_α_eV_Å": "under 0.05"}, "structure": {"cell": {"a": 11.465, "b": 14.993, "c": 14.33}, "sites": [["Zn", "8a", 0, 0, 0.0002], ["C", "16b", 0.1174, 0.1129, 0.5571], ["P", "16b", 0.1224, 0.1708, 0.0774], ["O", "16b", 0.0443, 0.0888, 0.0912], ["O", "16b", 0.0965, 0.224, 0.9908], ["O", "16b", 0.1184, 0.2281, 0.1672], ["N", "16b", 0.0365, 0.1142, 0.6238], ["N", "16b", 0.0553, 0.2968, 0.8068], ["N", "16b", 0.1202, 0.1762, 0.4923], ["H", "16b", -0.0042, 0.291, 0.7546], ["H", "16b", 0.0196, 0.3339, 0.1306], ["H", "16b", 0.012, 0.3889, 0.3219], ["H", "16b", 0.0435, 0.0691, 0.6759], ["H", "16b", 0.052, 0.2196, 0.4883], ["H", "16b", 0.0703, 0.423, 0.6899], ["H", "16b", 0.059, 0.2519, 0.8595]], "relaxed_in": "r²SCAN+rVV10", "starting_structure": "a measured one from the Crystallography Open Database"}, "ground_state": {"method": "r²SCAN+rVV10", "program": "dft", "energy_above_hull_meV_per_atom": 67, "magnetic_order": "none"}, "notes_on_the_results": {"notes": ["Without the coupling, neither edge is a threefold level that lies clear of the other bands, so no split-off energy is given.", "Spins at the valence edge: the band's two branches lie within 1 meV of each other. Near Γ they have no splitting that is linear in k, or one with a coefficient under 0.05 eV Å.", "Spins at the conduction edge: the band's two branches lie within 1 meV of each other. Near Γ they have no splitting that is linear in k, or one with a coefficient under 0.05 eV Å."]}, "run_times": {"this_property": ["r²SCAN single point (62 atoms, 16 k-points): 27 s on 4 vCPUs (AMD EPYC).", "r²SCAN single point (62 atoms, 4×4×4 k-mesh): 22 s on 16 vCPUs (AMD EPYC).", "r²SCAN single point with band energies, 2 runs (62 atoms, 16 k-points): 14 s (bands at 4 k-points) and 43 s (bands at 48 k-points) on 16 vCPUs (AMD EPYC).", "r²SCAN+SOC single point with band energies (62 atoms, 16 k-points, with a search for the band edges over many further k-points): 3.5 min on 16 vCPUs (AMD EPYC).", "Together these used 80 vCPU-minutes."]}}